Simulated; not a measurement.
{"formula": "SrY2PtO5", "space_group": "P4/mbm", "property": "refractive index and optical absorption", "method": {"name": "r²SCAN by independent particles, moved to HSE06's gap, without excitons, local fields, phonons or spin–orbit coupling", "program": "dft", "known_error": "In our tests on 54 crystals with direct gaps over 1.2 eV, it missed the refractive index measured below the gap by 3% on average, while Abbe numbers were about a quarter too high, and absorption near the edge was often only half the measured."}, "notes": ["If p, d or f levels of Pt form a band edge, spin–orbit coupling mixes them, which can brighten a weak or forbidden transition, though not one that parity forbids, and can shrink the spread between polarisations.", "If this gap lies between the filled and the empty d levels of Pt, excitations within that shell can absorb light far below it.", "The onsets share the error of HSE06's gap. We have no test on such crystals, and in our tests on nine compounds of Pd, Pt or Ir without moments, none an oxide, fluoride or chloride, HSE06 missed the measured gap by 0.3 eV on average, either way.", "Coordinates of k are in the reciprocal axes of the conventional cell.", "The remaining notes are on the crystal's structure and ground state.", "In our tests on compounds of Rh, Ir, Pd, Pt or Au with oxygen or a halogen, the gap in r²SCAN was typically 30 to 50% narrower than HSE06's, which may itself be too wide.", "With spin–orbit coupling a gap in r²SCAN is usually too narrow, so it needn't be nearer the real one than the gap without."], "caution": "Some of these results are doubtful; see the notes after them.", "values": {"refractive_index_at_long_wavelengths": 2.14, "electronic_permittivity": 4.6, "refractive_index_at_589_nm": 2.2, "refractive_index_at_589_nm_by_polarisation": {"across c": 2.18, "along c": 2.24}, "birefringence_at_long_wavelengths": 0.051, "birefringence_at_589_nm": 0.059, "abbe_number": 29, "onset_of_direct_absorption_at_1_per_μm_eV": 4.3, "onset_above_band_gap_eV": 0.04, "onset_of_direct_absorption_at_10_per_μm_eV": 4.57, "direct_absorption_at_589_nm_per_μm": 0, "efficiency_of_an_ideal_solar_cell_0.5_μm_thick_by_direct_absorption_percent": 0.0}, "structure": {"cell": {"a": 6.474, "c": 5.832}, "sites": [["Sr", "2a", 0, 0, 0], ["Y", "4h", 0.1736, 0.6736, 0.5], ["Pt", "2d", 0, 0.5, 0], ["O", "2b", 0, 0, 0.5], ["O", "8k", 0.357, 0.857, 0.2576]], "relaxed_in": "r²SCAN", "starting_structure": "a calculated one from the Alexandria database"}, "ground_state": {"method": "r²SCAN", "program": "dft", "energy_above_hull_meV_per_atom": 52, "magnetic_order": "none"}, "notes_on_the_results": {"notes": ["Every transition is moved up by 1.02 eV, which makes the least direct gap 4.28 eV, as in HSE06. The band gap in HSE06 is 4.26 eV, and without phonons nothing is absorbed between the two.", "The transition across r²SCAN's least direct gap, at a point near k = (0.23, 0.23, 0.5), is weak: its Kane energy 2|p|²/m is 0.24 eV, as a mean over polarisations (0.00 across c and 0.71 along c). The first transition at that point whose mean Kane energy is 1 eV or more lies 2.82 eV higher.", "Some polarisation reaches 1 per μm at 4.28 eV, and at 4.46 eV all of them do, a spread of 0.18 eV. By axis, it is first reached at 4.46 eV across c and 4.28 eV along c.", "Up to 11 eV, the mean ε₂, smoothed by 0.1 eV, has peaks of 7.4 at 7.2 eV and 6.4 at 8.5 eV.", "Spin–orbit coupling, which is left out, narrows the least direct gap by 0.18 eV, and may move the onsets by as much."]}, "run_times": {"this_property": ["HSE06 single point with band energies (18 atoms, 36 k-points, bands at 9 k-points): 21 s on 16 vCPUs (AMD EPYC).", "r²SCAN single point with independent-particle optics (18 atoms, 72 k-points, 36-point k-mesh for the optics, 174 bands, k·p interpolation between the k-points): 84 s on 4 vCPUs (AMD EPYC).", "r²SCAN single point with independent-particle optics (18 atoms, 72 k-points, 1 k-point for the optics, 69 empty bands): 22 s on 4 vCPUs (AMD EPYC).", "Together these used 13 vCPU-minutes."]}}